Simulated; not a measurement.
{"step": "Ge• + HF → Ge–F + H", "site": "a dangling bond on Ge, backed by three Ge", "place": "1.1 Å into the Ge from interface 2, Ge(001) under SiO₂", "stack": "SiO₂ on Ge(001)", "series": ["a molecule that passivates one dangling bond and frees an H atom (at H99, a dangling bond on Ge, backed by three Ge) in a stack of SiO₂ on Ge(001), by the molecule", "the step X• + HF → X–F + H (X is the site's own atom), at the dangling bonds in a stack of SiO₂ on Ge(001)"], "model": "The clean cell has 201 atoms and is 11.4 × 11.4 Å in the plane. It repeats 17 Å of Ge and 12 Å of amorphous SiO₂, with no vacuum. In the plane the Ge has r²SCAN's lattice constant (a = 5.677 Å). The film is one small, fully bonded network of about 2.2 g/cm³, which stands in for the glass. The channel's atoms with one, two and three bonds to O number 2, 5 and 0 at interface 1, and 2, 6 and 0 at interface 2. The cell is one of 48 networks that were annealed by switching bonds under a model of springs, with four H atoms on chosen sorts of site. The learned potential PET-MAD relaxed the lowest, and r²SCAN chose among eight for a low energy, a clean gap, a small field in the channel and a usual density. The cell was aged until 47 anneals and pushes with PET-MAD proposed nothing that r²SCAN put 0.01 eV lower. r²SCAN then relaxed its atoms and its period. A real interface has many local structures, and this is only one.", "method": "Plane-wave PAW DFT in our DFT code, with waves that fade out about a cutoff of 510 eV and end at 561, the one k-point (¼, ¼, ¼) and 0.01 eV of Gaussian smearing. A model of springs sketched routes for this step, with its possible partners and the sides from which they meet. A learned potential followed those, and proposed 4 routes. The meta-GGA r²SCAN took a single point at each one's top, and relaxed the ends of each, with all atoms free in a fixed lattice. It ran a climbing-image nudged elastic band of five inner images on 2 of them, and the one with about the lowest top is given, with a preference for the named bonds and for low ends. The screened hybrid HSE06 then relaxed that route's ends and band again. The values in the double range-separated hybrid HISS and the long-range corrected hybrid LC-ωPBE are single points on HSE06's structures. The values in r²SCAN+rVV10 and the GGA RPBE are single points on r²SCAN's structures. The periodic images of each stage's fitted dipole are removed by this study's own model of layered dielectrics. Every functional's start, top and end were solved with a search for lower electronic states. This is one step at one site of one model, and another mechanism can be lower. The energies have no vibrations, tunnelling or temperature.", "known_errors": "Against 10 measured activation energies of H₂'s reaction with dangling bonds and of the H's loss, with zero-point terms, HSE06 was 0.35 eV off on average (16% of their size). That missed our marks, but beat predicting no change between like cases. The others' mean misses were: HISS 0.36 eV (17%), r²SCAN 0.39 eV (18%). At the Si and Ge of a channel, its barriers counted from H₂ in the gas were on average 0.33 eV too low (21%), and its energies to free an H atom 0.48 eV too high (18%). Some of the measured barriers count from H₂ dissolved in the oxide, which could move that first error by 0.1 eV (6%) either way. Those are all in Si, SiGe, SiC or SiO₂, and no other material's, passivant's or step's energy was checked. In 162 cases drawn at random, a wider search from another seed found a top over 0.1 eV lower in r²SCAN for 11, by up to 1.05 eV (65% of its barrier). In 124 cases, VASP's r²SCAN barrier on the same structures differed by 0.01 eV on average (0.9%). A site alone was relaxed once from the clean stack's structure, with no search for lower forms. ", "conventions": "The reaction energy is the end's less the start's. Each is this route's own local minimum, with the reactants or the products side by side, and their lowest form can lie well under it. Atoms keep their numbers in the clean stack, but for added ones and the site's own H, which follow those, and z runs across the layers. Each near atom is given in one periodic image, so a bond may cross the cell's edge. An IAO charge is an atom's charge in our DFT code's intrinsic atomic orbitals.", "bonds_in_HSE06": {"broken": ["F202–H203"], "formed": ["Ge2–F202"]}, "barrier_eV": {"HSE06": 2.36, "HISS": 2.42, "LC-ωPBE": 2.34, "r²SCAN": 2.18, "r²SCAN+rVV10": 2.16, "RPBE": 2.32}, "reverse_barrier_eV": {"HSE06": 0.48, "HISS": 0.65, "LC-ωPBE": 0.8, "r²SCAN": 0.35, "r²SCAN+rVV10": 0.35, "RPBE": 0.24}, "reaction_energy_eV": {"HSE06": 1.87, "HISS": 1.77, "LC-ωPBE": 1.54, "r²SCAN": 1.83, "r²SCAN+rVV10": 1.81, "RPBE": 2.08}, "eV over the neutral dangling bond alone and HF in the gas": {"start": {"HSE06": -0.3, "HISS": -0.3, "LC-ωPBE": -0.24, "r²SCAN": -0.4, "r²SCAN+rVV10": -0.52, "RPBE": -0.19}, "top": {"HSE06": 2.05, "HISS": 2.12, "LC-ωPBE": 2.1, "r²SCAN": 1.78, "r²SCAN+rVV10": 1.64, "RPBE": 2.13}, "end": {"HSE06": 1.57, "HISS": 1.47, "LC-ωPBE": 1.3, "r²SCAN": 1.43, "r²SCAN+rVV10": 1.3, "RPBE": 1.89}}, "eV over the neutral passivated site alone and a free H atom": {"start": {"HSE06": -1.87, "HISS": -1.78, "LC-ωPBE": -1.53, "r²SCAN": -1.9, "r²SCAN+rVV10": -1.95, "RPBE": -2.0}, "top": {"HSE06": 0.48, "HISS": 0.65, "LC-ωPBE": 0.81, "r²SCAN": 0.28, "r²SCAN+rVV10": 0.21, "RPBE": 0.32}, "end": {"HSE06": 0.0, "HISS": 0.0, "LC-ωPBE": 0.01, "r²SCAN": -0.07, "r²SCAN+rVV10": -0.13, "RPBE": 0.08}}, "reaction_energy_between_the_separated_parts_eV": {"HSE06": 1.57, "HISS": 1.47, "LC-ωPBE": 1.29, "r²SCAN": 1.5, "r²SCAN+rVV10": 1.43, "RPBE": 1.81}, "agreement_of_the_functionals": {"spread_of_the_barrier": "0.26 eV, or 11% of HSE06's barrier", "all_give_the_reaction_energy_one_sign": true}, "paths": {"HSE06": {"distance_along_it_angstrom": [0.0, 1.42, 2.98, 3.62, 4.93, 5.78, 6.74], "uncorrected_energy_eV": [0.0, 0.16, 0.2, 0.23, 2.36, 1.9, 1.88], "lengths_angstrom": {"Ge2–F202": [2.94, 3.43, 3.39, 2.9, 1.85, 1.73, 1.73], "F202–H203": [0.94, 0.92, 0.92, 0.92, 1.4, 2.45, 2.91]}}, "r²SCAN": {"distance_along_it_angstrom": [0.0, 1.0, 2.22, 3.06, 3.89, 4.87, 6.09], "uncorrected_energy_eV": [0.0, 0.13, 0.26, 0.39, 2.18, 1.84, 1.83], "lengths_angstrom": {"Ge2–F202": [2.87, 3.12, 3.12, 2.61, 1.84, 1.74, 1.74], "F202–H203": [0.95, 0.93, 0.92, 0.92, 1.42, 2.55, 3.52]}}}, "hydrogen's_vibrations_in_r²SCAN": {"moving_atoms_with_all_others_held": ["H203"], "harmonic_modes_per_cm": {"start": [659, 807, 3369], "top": ["950i", 163, 222], "end": [93, 132, 231]}, "zero_point_energy_to_add_eV": {"barrier": {"H": -0.276, "D": -0.195}, "reverse_barrier": {"H": -0.004, "D": -0.003}, "reaction_energy": {"H": -0.271, "D": -0.192}}}, "rates": {"about": "Estimates as (kT/h) exp(−barrier/kT), with any zero-point term above, and with no entropy or tunnelling. They are for atoms that already lie as at that end, so the supply of a reactant isn't in them. A barrier under 0.15 eV has none, nor has a path with no top between its ends, or an end that is held or that lies over a dip. The isotope ratio is from the harmonic partition functions of the modes above. An error of 0.1 eV is a factor of 18 at 125 °C, and of 6 at 400 °C.", "forward at 125 °C": {"log10_per_second": {"HSE06": -13.5, "HISS": -14.2, "LC-ωPBE": -13.2, "r²SCAN": -11.2, "r²SCAN+rVV10": -10.9, "RPBE": -13.0}, "spread_in_decades": 3.3, "rate_over_that_with_D_for_every_moving_H": 7.6}, "forward at 400 °C": {"log10_per_second": {"HSE06": -2.5, "HISS": -2.9, "LC-ωPBE": -2.3, "r²SCAN": -1.1, "r²SCAN+rVV10": -1.0, "RPBE": -2.2}, "spread_in_decades": 1.9, "rate_over_that_with_D_for_every_moving_H": 3.2}, "reverse at 125 °C": {"log10_per_second": {"HSE06": 6.9, "HISS": 4.7, "LC-ωPBE": 2.8, "r²SCAN": 8.5, "r²SCAN+rVV10": 8.5, "RPBE": 9.9}, "spread_in_decades": 7.1, "rate_over_that_with_D_for_every_moving_H": 1.4}, "reverse at 400 °C": {"log10_per_second": {"HSE06": 9.6, "HISS": 8.3, "LC-ωPBE": 7.2, "r²SCAN": 10.6, "r²SCAN+rVV10": 10.6, "RPBE": 11.4}, "spread_in_decades": 4.2, "rate_over_that_with_D_for_every_moving_H": 1.4}}, "electrons_in_HSE06": {"gap of Ge, eV": 0.67, "start": {"iao_charges": {"F202": -0.52, "H203": 0.47, "Ge2": 0.14}, "hirshfeld_spins": {"Ge2": 0.48}, "localised orbitals over the valence edge of Ge": [{"eV": -0.66, "spin": "up", "filling": 1.0, "largest_shares": {"Ge2": 0.26, "Ge12": 0.06, "Ge13": 0.06, "Ge18": 0.05}}, {"eV": 0.43, "spin": "down", "filling": 0.0, "largest_shares": {"Ge2": 0.3, "Ge1": 0.06, "Ge12": 0.06, "Ge13": 0.06}}]}, "top": {"iao_charges": {"F202": -0.45, "H203": 0.11, "Ge2": 0.44}, "hirshfeld_spins": {"H203": 0.56, "Ge2": 0.13}, "localised orbitals over the valence edge of Ge": [{"eV": -0.2, "spin": "up", "filling": 1.0, "largest_shares": {"H203": 0.54, "Ge2": 0.1, "F202": 0.1}}]}, "end": {"iao_charges": {"F202": -0.5, "H203": 0.01, "Ge2": 0.59}, "hirshfeld_spins": {"H203": 0.91}, "localised orbitals over the valence edge of Ge": [{"eV": -2.63, "spin": "up", "filling": 1.0, "largest_shares": {"H203": 0.71}}]}}, "ends_in_HSE06": {"start": [{"atom": "F202", "bonds_angstrom": {"H203": 0.942}}, {"atom": "H203", "bonds_angstrom": {"F202": 0.942}}, {"atom": "Ge2", "bonds_angstrom": {"Ge13": 2.464, "Ge12": 2.465, "Ge1": 2.504}, "bond_angles_degrees": [99.0, 103.0, 104.1]}], "end": [{"atom": "F202", "bonds_angstrom": {"Ge2": 1.732}}, {"atom": "H203", "bonds_angstrom": {}}, {"atom": "Ge2", "bonds_angstrom": {"F202": 1.732, "Ge12": 2.435, "Ge13": 2.454, "Ge1": 2.477}, "bond_angles_degrees": [102.9, 104.9, 108.0, 109.3, 112.0, 119.0]}]}, "near_atoms_in_HSE06_angstrom": {"start": {"H203": [-0.64, 1.44, 0.84], "F202": [-0.33, 0.61, 0.51], "O156": [2.89, -0.67, 0.26], "Ge2": [0.52, -0.78, 2.97], "O162": [2.03, -1.36, -2.48], "O187": [-1.11, 2.8, 1.72], "Si116": [3.4, 0.87, 0.18], "O165": [2.81, 1.66, 1.48], "O151": [0.78, 0.75, -3.47], "O135": [3.01, 1.61, -1.23], "O191": [-1.42, -3.26, 1.43], "Si105": [1.15, -0.82, -3.7], "O159": [-0.22, -1.66, -3.83], "O155": [-3.22, 1.22, 2.43], "O182": [-1.33, 2.48, -3.13], "Ge1": [-1.15, -2.64, 3.08], "O190": [-0.84, 4.26, -0.39], "O143": [-4.25, 0.06, -1.19], "Ge3": [-2.05, 2.3, 3.17], "Si124": [-0.67, 4.27, 1.2], "Ge12": [-0.43, 0.98, 4.41], "O181": [0.83, 4.64, 1.65], "Ge13": [2.29, -1.76, 4.38], "O169": [-2.73, -1.92, -4.05], "Ge9": [-3.11, -1.77, 4.29], "Ge5": [3.51, -3.39, 3.07], "Ge17": [-1.84, -0.38, 5.86], "Ge18": [1.04, -3.23, 5.89]}, "top, those over 0.1 Å from the start": {"H203": [0.0, 0.0, 0.0], "F202": [0.37, -0.34, 1.31], "Ge2": [0.39, -0.81, 3.09], "O187": [-1.06, 2.83, 1.8], "Ge1": [-1.23, -2.68, 3.14]}, "end, those over 0.1 Å from the start": {"H203": [-1.11, -0.41, -0.89], "F202": [0.57, -0.39, 1.49], "Ge2": [0.39, -0.82, 3.15], "O187": [-1.06, 2.83, 1.81], "Ge1": [-1.23, -2.69, 3.14], "Ge12": [-0.51, 1.01, 4.48]}}, "other_routes_in_r²SCAN": ["Its top lies 0.87 eV under the given one's, and in it Ge2–Ge13 also breaks."], "run_times": ["r²SCAN relaxation in our DFT code (201 atoms): 65 s on 16 vCPUs (AMD EPYC).", "r²SCAN single point with a search for lower states in our DFT code, 6 runs (200 to 202 atoms): 143 to 635 s each on 16 vCPUs (AMD EPYC, AMD EPYC 9755, Intel Xeon, Intel Xeon 6975P-C).", "sketches of the reaction's routes from a model of springs: 4 s on 2 vCPUs (AMD EPYC).", "searches for saddles and their ends with a learned potential, and not DFT (202 atoms): 66 s on one shared H100.", "r²SCAN single point in our DFT code, 4 runs (202 atoms): 134 to 353 s each on 16 vCPUs (AMD EPYC, Intel Xeon).", "r²SCAN relaxation of a reaction's end in our DFT code, 10 runs (200 to 202 atoms): 210 to 1,049 s each on 16 vCPUs (AMD EPYC, Intel Xeon).", "r²SCAN elastic band in our DFT code, 2 runs (202 atoms): 2,839 to 5,230 s each on 32 vCPUs (Intel Xeon).", "HSE06 relaxation in our DFT code (201 atoms): 404 s on 16 vCPUs (AMD EPYC).", "HSE06 single point with a search for lower states in our DFT code (201 atoms): 45 s on one H200.", "HSE06 relaxation of a reaction's end in our DFT code, 3 runs (200 to 202 atoms): 579 to 1,011 s each on 32 vCPUs (AMD EPYC 9755, Intel Xeon).", "HSE06 elastic band in our DFT code (202 atoms): 267 s on one H100.", "HSE06 single point with a search for lower states in our DFT code, 4 runs (201 to 202 atoms): 753 to 1,163 s each on 32 vCPUs (AMD EPYC).", "HSE06 single point with a search for lower states in our DFT code (200 atoms): 42 s on one H100.", "HSE06 relaxation of a reaction's end in our DFT code (201 atoms): 482 s on 16 vCPUs (AMD EPYC).", "HISS single point with a search for lower states in our DFT code, 4 runs (201 to 202 atoms): 678 to 2,319 s each on 32 vCPUs (AMD EPYC, Intel Xeon).", "HISS single point with a search for lower states in our DFT code (201 atoms): 64 s on one H200.", "HISS single point with a search for lower states in our DFT code (200 atoms): 82 s on one H100.", "RPBE single point with a search for lower states in our DFT code, 6 runs (200 to 202 atoms): 147 to 328 s each on 16 vCPUs (AMD EPYC, Intel Xeon, Intel Xeon 6975P-C).", "r²SCAN+rVV10 single point with a search for lower states in our DFT code, 6 runs (200 to 202 atoms): 225 to 699 s each on 16 vCPUs (AMD EPYC, AMD EPYC 9755, Intel Xeon, Intel Xeon 6975P-C).", "LC-ωPBE single point with a search for lower states in our DFT code, 4 runs (201 to 202 atoms): 1,984 to 3,499 s each on 32 vCPUs (AMD EPYC, Intel Xeon).", "LC-ωPBE single point with a search for lower states in our DFT code, 2 runs (200 to 201 atoms): 75 to 97 s each on one H100.", "r²SCAN displacements of hydrogen in our DFT code, 3 runs (202 atoms): 736 to 845 s each on 16 vCPUs (AMD EPYC, Intel Xeon, Intel Xeon 6975P-C)."]}